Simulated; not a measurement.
{"material": "amorphous SiO₂/largely crystalline HfO₂ with an oxide layer of 75% Zr and 25% Ge", "family": "dipole layers between amorphous silica and largely crystalline hafnia", "design": {"dopant": "Zr", "codopant": "Ge", "share": 25}, "added_cations_1e14_per_cm2": {"Ge": 1.81, "Zr": 5.44}, "method": "Learned potentials made this structure. NEP89 quenched the two films, and PET-MAD relaxed them, and then, with every mass set to 25 u, melted the middle of the stack at 5000 K, held it at 3200 K for 4.5 ps, cooled it to 1400 K in 9 ps and then to 100 K, and relaxed it. r²SCAN at 500 eV (PAW, Γ point, dipole correction) then relaxed it for up to 12 steps, towards 0.12 eV/Å. Atoms tagged 0 stayed where the potentials put them, and those tagged 2 moved as one body. The undoped stacks' and crystalline oxides' values were calculated beforehand in the DFT code, with the same PAW files. A threshold shift is the vacuum step of a blank, which is the same stack with a layer of HfO₂, less this stack's.", "check_against_measurements": "This method missed its check: for six elements, differences between mean shifts were 0.32 V off, where 0.25 was allowed and predicting no change gives 0.44. That supports a large change's direction, and not its size. The other quantities are unchecked. No measured shift was compared for Ge. No measured shift was compared for Zr.", "limits": "There is no silicon channel, gate metal or fixed charge, and the layer was put at the interface by hand. The potentials have no explicit long-range electrostatics. PET-MAD's energies favour large dipoles more than r²SCAN's do, so it probably exaggerates differences between layers. The slab's free faces can set its gap. The melt's height is fixed by an assumed volume for each oxide, which the added thickness mostly repeats.", "note": "This is one small glass. Its step scatters from glass to glass by 0.6 to 1.2 V, depending on the layer, so only the mean of many is a prediction. A state's shares are as the DFT code divides it among the atoms, and another division would give other shares.", "zero_of_the_shifts": "The blank only adds HfO₂ to HfO₂, which should shift nothing, yet its vacuum step lies 0.26 ± 0.05 V from that of the stack with no layer, for an unknown cause. So the zero of these shifts is unsure by about that much, and those from the blank were mostly more negative than the measured ones. This layer's mean shift is negative from the blank and positive from the stack with no layer, so the calculation doesn't show which way it moves a threshold.", "threshold_shift_of_all_cells_V": {"mean": -0.097, "standard_error": 0.07, "cells": 127, "mean_from_the_stack_with_no_layer": 0.168}, "r2SCAN": {"vacuum_step_hafnia_less_silica_eV": -1.26, "slab_gap_eV": 4.394, "highest_filled_state_shares": {"O": 0.95, "Si": 0.0, "Hf": 0.05, "Zr": 0.0, "Ge": 0.0}, "lowest_empty_state_shares": {"O": 0.42, "Si": 0.0, "Hf": 0.43, "Zr": 0.14, "Ge": 0.01}, "threshold_shift_V": -0.168, "largest_force_left_eV_per_angstrom": 0.101, "dopants": {"Ge": {"effective_coordination_number": 4.25, "oxygen_bond_angstrom": 1.778, "share_of_its_oxygens_on_Si": 0.0, "share_of_its_oxygens_on_Hf": 0.44}, "Zr": {"effective_coordination_number": 4.85, "oxygen_bond_angstrom": 2.045, "share_of_its_oxygens_on_Si": 0.29, "share_of_its_oxygens_on_Hf": 0.54}}, "Si_O_Si_bridges": 44, "oxygens_on_one_Si": 8, "O_O_bonds": 0}, "structure_from_the_learned_potentials": {"cell_angstrom": [10.5, 10.5, 29.0], "elements": "O Si Si Si O O O Si O O O Si Si O Si O Si Si Si O Si O O Si O O O Si Si O O O O O Si O O Si O O Si O O O O Si O O Si O O O O Si O Si O O O Si Si O O Si O O O O O O O O O O O O O O O Hf O O O Hf O O O Hf O O Hf O Hf O O O O Hf O O O Hf O O Hf O O Hf Hf Hf O O O Hf O Hf O O O O O Hf Hf Hf Hf O O O Hf Hf O O Hf O O O Hf Hf Hf O Hf O O O O O Zr O O Ge O O Zr O Zr O O O O O Zr Zr O O O O Ge Zr", "tags": "001111000001101110010001101001100011101001111100110101001111100011011110122121111112121212212111211222211221211221212212121221111222122211212221111111111111111111111111", "positions_angstrom": [[3.377, 3.662, 5.829], [4.443, 4.417, 6.812], [7.104, 6.53, 9.03], [2.016, 1.666, 13.833], [7.681, 7.258, 12.424], [1.569, 6.635, 11.943], [4.053, 10.207, 8.277], [3.452, 9.07, 7.274], [10.32, 10.194, 5.642], [0.429, 7.787, 6.925], [9.6, 4.135, 7.14], [3.537, 9.103, 11.989], [4.698, 0.218, 9.672], [0.727, 4.237, 5.185], [5.033, 5.103, 13.982], [3.632, 1.384, 9.99], [0.906, 7.967, 11.232], [1.226, 7.245, 8.274], [0.24, 4.218, 8.259], [3.64, 5.379, 13.173], [5.361, 7.169, 6.757], [0.87, 9.965, 8.097], [9.397, 2.346, 5.151], [8.374, 8.15, 11.28], [0.844, 1.225, 9.962], [4.699, 8.564, 6.37], [8.452, 1.696, 10.771], [9.644, 3.925, 5.553], [10.428, 0.563, 8.772], [1.993, 9.158, 11.438], [9.014, 10.371, 9.187], [4.219, 6.012, 6.69], [7.773, 5.666, 7.784], [6.551, 6.678, 5.765], [2.218, 1.814, 10.648], [6.146, 4.718, 12.811], [10.046, 3.678, 9.622], [0.819, 9.331, 6.597], [4.604, 4.059, 15.124], [2.749, 7.837, 8.112], [1.814, 3.294, 6.031], [8.211, 7.434, 9.809], [2.276, 1.502, 12.236], [5.084, 0.108, 16.376], [5.934, 6.21, 14.775], [3.164, 6.248, 11.893], [6.019, 4.172, 6.42], [0.948, 5.666, 8.37], [7.8, 0.339, 10.175], [6.299, 0.591, 9.542], [9.992, 1.498, 7.519], [9.93, 8.313, 11.783], [1.41, 1.772, 5.621], [3.769, 4.097, 9.914], [2.364, 9.515, 6.146], [7.235, 5.285, 6.275], [4.043, 7.578, 12.023], [2.356, 3.409, 10.37], [0.654, 7.773, 9.668], [9.126, 3.168, 10.869], [6.316, 4.53, 11.198], [4.112, 3.984, 8.337], [5.928, 7.349, 8.285], [10.37, 1.303, 5.937], [6.252, 5.79, 10.191], [9.952, 3.323, 12.242], [1.483, 3.366, 7.629], [7.685, 9.626, 11.244], [4.581, 9.762, 10.959], [7.836, 4.103, 10.974], [5.097, 3.564, 10.725], [8.346, 4.826, 5.158], [10.343, 4.359, 18.224], [3.381, 5.37, 22.031], [10.38, 0.119, 22.028], [8.664, 9.294, 19.886], [6.88, 7.897, 21.841], [0.043, 1.522, 18.28], [6.854, 4.671, 18.204], [3.347, 8.13, 19.757], [5.148, 6.782, 20.206], [1.726, 1.499, 20.194], [3.526, 4.27, 17.977], [10.381, 3.896, 23.417], [1.191, 5.495, 16.197], [8.629, 2.602, 23.788], [8.6, 4.034, 19.978], [1.63, 1.232, 22.311], [5.119, 4.106, 20.01], [5.13, 7.854, 23.796], [3.381, 3.894, 23.414], [9.177, 3.093, 15.292], [5.132, 1.231, 22.311], [3.492, 5.609, 10.446], [10.328, 9.558, 17.959], [5.117, 1.511, 20.22], [3.379, 2.643, 21.827], [8.788, 0.344, 18.487], [5.136, 9.314, 20.043], [1.634, 5.042, 23.848], [3.38, 0.116, 22.025], [8.63, 6.488, 22.328], [1.63, 2.602, 23.782], [5.607, 2.266, 17.963], [3.461, 9.83, 15.43], [8.631, 10.299, 23.845], [10.381, 5.372, 22.035], [6.848, 8.301, 19.781], [10.379, 9.151, 23.423], [1.65, 0.232, 18.526], [3.377, 6.786, 18.26], [5.13, 2.601, 23.783], [10.373, 2.647, 21.83], [8.7, 5.478, 18.455], [5.131, 5.041, 23.846], [10.385, 8.124, 19.666], [10.371, 7.898, 21.842], [8.628, 7.856, 23.803], [8.716, 0.453, 16.237], [6.879, 2.645, 21.828], [1.636, 3.192, 14.172], [8.63, 1.235, 22.313], [6.864, 2.993, 19.59], [5.133, 6.483, 22.324], [6.882, 3.894, 23.416], [6.85, 9.907, 18.177], [6.392, 7.307, 18.013], [8.619, 6.159, 16.434], [4.976, 0.322, 18.582], [3.38, 9.15, 23.42], [6.882, 5.37, 22.033], [1.632, 10.297, 23.842], [10.389, 2.947, 19.714], [5.129, 10.297, 23.843], [1.628, 7.855, 23.795], [8.632, 5.043, 23.849], [5.065, 5.569, 18.579], [3.428, 2.91, 19.661], [6.881, 9.149, 23.422], [1.711, 4.007, 19.809], [1.631, 6.484, 22.325], [6.881, 0.117, 22.028], [3.378, 7.895, 21.84], [8.58, 6.783, 20.02], [3.319, 1.407, 14.839], [0.032, 8.136, 15.316], [10.367, 3.976, 14.037], [6.514, 2.202, 15.337], [1.776, 10.214, 16.452], [10.322, 6.543, 16.026], [3.424, 9.545, 18.278], [0.784, 0.65, 14.231], [4.697, 2.408, 16.158], [3.228, 1.558, 18.07], [6.16, 8.652, 16.471], [10.482, 6.898, 18.029], [8.06, 2.268, 17.88], [1.553, 9.268, 19.937], [3.532, 9.664, 13.484], [1.566, 6.735, 20.115], [10.46, 10.03, 15.682], [7.793, 6.724, 14.304], [8.57, 1.482, 20.165], [7.569, 8.486, 15.136], [4.413, 8.168, 15.81], [9.75, 5.875, 14.233], [8.027, 2.117, 16.13], [1.715, 5.448, 18.284]]}, "structure_after_r2SCAN": {"cell_angstrom": [10.5, 10.5, 29.0], "elements": "O Si Si Si O O O Si O O O Si Si O Si O Si Si Si O Si O O Si O O O Si Si O O O O O Si O O Si O O Si O O O O Si O O Si O O O O Si O Si O O O Si Si O O Si O O O O O O O O O O O O O O O Hf O O O Hf O O O Hf O O Hf O Hf O O O O Hf O O O Hf O O Hf O O Hf Hf Hf O O O Hf O Hf O O O O O Hf Hf Hf Hf O O O Hf Hf O O Hf O O O Hf Hf Hf O Hf O O O O O Zr O O Ge O O Zr O Zr O O O O O Zr Zr O O O O Ge Zr", "tags": "001111000001101110010001101001100011101001111100110101001111100011011110122121111112121212212111211222211221211221212212121221111222122211212221111111111111111111111111", "positions_angstrom": [[3.377, 3.662, 5.829], [4.443, 4.417, 6.812], [7.129, 6.563, 8.999], [1.851, 1.548, 13.648], [7.562, 7.284, 12.214], [1.532, 6.721, 11.879], [4.053, 10.207, 8.277], [3.452, 9.07, 7.274], [10.32, 10.194, 5.642], [0.429, 7.787, 6.925], [9.6, 4.135, 7.14], [3.455, 9.151, 11.89], [4.687, 0.306, 9.637], [0.727, 4.237, 5.185], [4.871, 5.194, 13.975], [3.641, 1.523, 9.838], [0.845, 8.027, 11.163], [1.226, 7.245, 8.274], [0.24, 4.218, 8.259], [3.545, 5.483, 13.095], [5.361, 7.169, 6.757], [0.87, 9.965, 8.097], [9.397, 2.346, 5.151], [8.338, 8.229, 11.19], [0.84, 1.282, 9.908], [4.699, 8.564, 6.37], [8.42, 1.768, 10.752], [9.644, 3.925, 5.553], [10.428, 0.563, 8.772], [1.943, 9.215, 11.261], [9.012, 10.405, 9.209], [4.219, 6.012, 6.69], [7.773, 5.666, 7.784], [6.551, 6.678, 5.765], [2.222, 1.864, 10.552], [6.115, 4.969, 12.846], [9.99, 3.735, 9.618], [0.819, 9.331, 6.597], [4.507, 4.002, 14.966], [2.749, 7.837, 8.112], [1.814, 3.294, 6.031], [8.214, 7.535, 9.71], [2.312, 1.443, 12.1], [4.85, -0.133, 16.071], [5.707, 6.287, 14.851], [3.117, 6.332, 11.782], [6.019, 4.172, 6.42], [0.948, 5.666, 8.37], [7.784, 0.414, 10.158], [6.289, 0.654, 9.508], [9.992, 1.498, 7.519], [9.879, 8.383, 11.738], [1.41, 1.772, 5.621], [3.765, 4.129, 9.91], [2.364, 9.515, 6.146], [7.235, 5.285, 6.275], [4.027, 7.648, 11.803], [2.338, 3.469, 10.369], [0.565, 7.779, 9.618], [9.137, 3.217, 10.91], [6.324, 4.605, 11.231], [4.112, 3.984, 8.337], [5.928, 7.349, 8.285], [10.37, 1.303, 5.937], [6.311, 5.784, 10.151], [10.046, 3.32, 12.218], [1.483, 3.366, 7.629], [7.652, 9.705, 11.225], [4.516, 9.965, 10.998], [7.84, 4.133, 11.179], [5.072, 3.655, 10.813], [8.346, 4.826, 5.158], [9.962, 4.185, 17.9], [3.015, 5.189, 21.682], [10.014, -0.062, 21.678], [8.322, 9.113, 19.596], [6.514, 7.716, 21.491], [-0.323, 1.329, 17.982], [6.488, 4.444, 17.818], [2.995, 7.925, 19.39], [4.781, 6.582, 19.854], [1.354, 1.323, 19.874], [3.137, 4.068, 17.692], [10.015, 3.715, 23.067], [0.789, 5.215, 15.813], [8.263, 2.421, 23.438], [8.208, 3.867, 19.643], [1.265, 1.052, 21.961], [4.771, 3.903, 19.658], [4.764, 7.674, 23.447], [3.015, 3.714, 23.064], [9.02, 2.986, 15.086], [4.766, 1.051, 21.961], [3.462, 5.656, 10.361], [9.975, 9.351, 17.672], [4.789, 1.314, 19.86], [3.013, 2.463, 21.478], [8.433, 0.123, 18.153], [4.763, 9.106, 19.667], [1.268, 4.862, 23.498], [3.015, -0.064, 21.675], [8.265, 6.307, 21.978], [1.264, 2.421, 23.432], [5.305, 2.03, 17.592], [3.119, 9.636, 15.367], [8.265, 10.118, 23.495], [10.016, 5.191, 21.686], [6.514, 8.112, 19.437], [10.014, 8.971, 23.074], [1.281, 0.062, 18.237], [3.011, 6.57, 17.921], [4.765, 2.42, 23.433], [10.007, 2.466, 21.48], [8.3, 5.287, 18.104], [4.765, 4.86, 23.497], [10.039, 7.948, 19.321], [10.006, 7.718, 21.492], [8.262, 7.675, 23.453], [8.452, 0.296, 15.913], [6.513, 2.464, 21.479], [1.59, 3.075, 14.069], [8.264, 1.054, 21.964], [6.505, 2.782, 19.241], [4.767, 6.303, 21.975], [6.516, 3.713, 23.066], [6.537, 9.646, 17.843], [6.107, 7.056, 17.711], [8.335, 6.014, 16.117], [4.637, 0.094, 18.228], [3.015, 8.97, 23.07], [6.517, 5.19, 21.683], [1.266, 10.116, 23.492], [9.98, 2.767, 19.376], [4.764, 10.116, 23.493], [1.262, 7.675, 23.445], [8.267, 4.862, 23.499], [4.706, 5.352, 18.236], [3.06, 2.711, 19.338], [6.515, 8.969, 23.073], [1.322, 3.809, 19.492], [1.265, 6.304, 21.975], [6.516, -0.064, 21.678], [3.012, 7.714, 21.49], [8.243, 6.604, 19.652], [3.104, 1.209, 14.671], [0.01, 8.004, 15.089], [10.367, 3.974, 14.077], [6.363, 2.014, 14.917], [1.357, 10.254, 16.172], [10.044, 6.459, 15.761], [3.052, 9.326, 17.85], [0.563, 0.556, 13.876], [4.577, 2.193, 15.754], [2.909, 1.324, 17.823], [5.864, 8.301, 16.092], [10.212, 6.722, 17.665], [7.753, 2.095, 17.551], [1.227, 9.065, 19.613], [3.3, 9.513, 13.428], [1.202, 6.529, 19.771], [10.162, 9.908, 15.263], [7.583, 6.535, 14.002], [8.187, 1.298, 19.817], [7.414, 8.311, 14.862], [4.012, 7.937, 15.629], [9.526, 5.836, 13.932], [7.833, 1.972, 15.804], [1.357, 5.219, 17.995]]}, "run_times": ["melt and quench of 2 cells with the learned potential PET-MAD, 64 runs (168 atoms): 2,061 to 4,903 s each on 4 vCPUs (AMD EPYC, Intel Xeon).", "r²SCAN relaxation, 128 runs (168 atoms): 101 to 600 s each on 16 vCPUs (AMD EPYC, Intel Xeon).", "HSE06 single point, 4 runs (168 atoms): 434 to 776 s each on 16 vCPUs (AMD EPYC, Intel Xeon)."]}